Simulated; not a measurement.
{"formula": "Ca4BiI5", "space_group": "C2/m", "property": "electric field gradients and quadrupole couplings", "method": {"name": "r²SCAN+rVV10", "program": "dft", "known_error": "In our tests on 74 crystals, 83 quadrupole couplings of various elements lay typically 10% from the measured ones, and within 25% four times in five, though small ones can be far off."}, "notes": ["The gradients are for atoms at rest. Vzz is the tensor's principal value of largest size. A coupling is the size of eQVzz/h, for the isotope's tabulated quadrupole moment Q (Stone, IAEA, INDC(NDS)-0833, 2021, and for Bi arXiv:2503.19488). A site's number counts its element's sites in the structure's order. The gradients are calculated with harder PAW data than usual, which can change the gradients at elements other than Bi by about a tenth.", "Spin–orbit coupling is left out, which can move the gradients at and beside Bi and I. In our tests it moved some heavy elements' by next to nothing, and Bi's in Bi₂Se₃ by over half.", "The remaining notes are on the crystal's structure and ground state.", "Without spin–orbit coupling, the gap in r²SCAN+rVV10 of a compound of Pb, Bi or Po can be far wider than the real one, as it is in PbTe and Bi₂Te₃.", "With spin–orbit coupling a gap in r²SCAN+rVV10 is usually too narrow, so it needn't be nearer the real one than the gap without."], "caution": "Some of these results are doubtful; see the notes after them.", "structure": {"cell": {"a": 19.594, "b": 4.524, "c": 8.924, "beta": 104.22}, "sites": [["Ca", "4i", 0.163, 0, 0.0968], ["Ca", "4i", 0.4958, 0, 0.7586], ["Bi", "2a", 0, 0, 0], ["I", "2c", 0, 0, 0.5], ["I", "4i", 0.331, 0, 0.158], ["I", "4i", 0.3293, 0, 0.6577]], "relaxed_in": "r²SCAN+rVV10", "starting_structure": "a calculated one from the Alexandria database"}, "values": {"sites": {"Ca1": {"Vzz_1e21_V_per_m2": -1.04, "asymmetry": 0.22, "isotope": "43Ca", "quadrupole_coupling_size_MHz": 1.03, "highest_NQR_line_MHz": 0.219}, "Ca2": {"Vzz_1e21_V_per_m2": 1.43, "asymmetry": 0.55, "isotope": "43Ca", "quadrupole_coupling_size_MHz": 1.41, "highest_NQR_line_MHz": 0.294}, "Bi": {"Vzz_1e21_V_per_m2": 4.09, "asymmetry": 0.92, "Vzz_axis": "at 59° to its shortest bond (to Ca)", "isotope": "209Bi", "quadrupole_coupling_size_MHz": 41.7, "highest_NQR_line_MHz": 6.45}, "I1": {"Vzz_1e21_V_per_m2": -20.3, "asymmetry": 0.39, "isotope": "127I", "quadrupole_coupling_size_MHz": 338, "highest_NQR_line_MHz": 98.5}, "I2": {"Vzz_1e21_V_per_m2": 7.74, "asymmetry": 0.17, "isotope": "127I", "quadrupole_coupling_size_MHz": 129, "highest_NQR_line_MHz": 38.4}, "I3": {"Vzz_1e21_V_per_m2": -2.33, "asymmetry": 0.31, "isotope": "127I", "quadrupole_coupling_size_MHz": 38.8, "highest_NQR_line_MHz": 11.4}}}, "ground_state": {"method": "r²SCAN+rVV10", "program": "dft", "energy_above_hull_meV_per_atom": 6, "magnetic_order": "none"}, "notes_on_the_results": {"notes": ["By Löwdin's projections, Bi's p orbital along the axis of Vzz holds 1.46 electrons, and the two across it 1.45 each on average. These counts move charge from anions to cations, so they compare only between sites with like neighbours, and to about 0.03 electron. In our tests an imbalance of under 0.2 electron followed the gradient poorly.", "Where the asymmetry is near 1, Vzz's sign and axis say little."]}, "run_times": {"this_property": ["r²SCAN+rVV10 single point with electric field gradients (10 atoms, 120 k-points, 800 eV cutoff): 45 s on 16 vCPUs (Intel Xeon).", "r²SCAN+rVV10 single point (10 atoms, 120 k-points): 22 s on 16 vCPUs (Intel Xeon).", "Together these used 18 vCPU-minutes."]}}